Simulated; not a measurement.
{"formula": "Nb3MoRu", "space_group": "Cmcm", "property": "plasma frequency and Fermi velocity", "method": {"name": "r²SCAN", "program": "The DFT code and BoltzTraP2 26.3.1", "known_error": "In our tests on 28 metals, its plasma frequencies missed the measured ones by 13% in the median and were mostly too high, most of all in the magnets Fe and FeSn, at 1.7 and 2.6 times the measured."}, "notes": ["BoltzTraP2 interpolated the bands from 4038 irreducible k-points. The sums over the Fermi surface are at 300 K, without spin–orbit coupling. The plasma frequency is Drude's, unscreened. All electrons are taken to have one mean free path λ, which isn't calculated. Correlations that make electrons heavier are left out."], "structure": {"cell": {"a": 4.523, "b": 16.225, "c": 4.517}, "sites": [["Nb", "4c", 0, 0.0549, 0.25], ["Nb", "4c", 0, 0.2502, 0.25], ["Nb", "4c", 0, 0.4459, 0.25], ["Mo", "4c", 0, 0.6514, 0.25], ["Ru", "4c", 0, 0.8491, 0.25]], "relaxed_in": "r²SCAN", "starting_structure": "a calculated one from the Alexandria database"}, "values": {"plasma_frequency_eV": 4.73, "rms_fermi_velocity_1e5_m_per_s": 5.65, "resistivity_times_mean_free_path_1e-16_ohm_m2": 14.0, "lowest_plasma_frequency_eV": 4.04, "highest_plasma_frequency_eV": 5.15, "resistivity_times_mean_free_path_along_best_axis_1e-16_ohm_m2": 12.3, "resistivity_times_mean_free_path_along_worst_axis_1e-16_ohm_m2": 17.0}, "ground_state": {"method": "r²SCAN", "program": "dft", "energy_above_hull_meV_per_atom": 0, "magnetic_order": "none"}, "notes_on_the_results": {"notes": ["The plasma frequency is 5.15 eV along c, 4.92 along a and 4.04 along b, with a root mean square of 4.73. On their own k-mesh, these sums have 0.44 states per eV and atom at the Fermi level.", "The resistivity times λ is 12.3 × 10⁻¹⁶ Ω m² along c, 13.4 along a and 17.0 along b, with a harmonic mean of 14.0."]}, "run_times": {"this_property": ["r²SCAN single point with band energies, 13 runs (10 atoms, 280 k-points): from 9 s (bands at 84 k-points) to 30 s (bands at 1,010 k-points) on 16 vCPUs (AMD EPYC), summing to 4.4 min.", "BoltzTraP2, band interpolation and Boltzmann transport, 4 runs (10 atoms, 8 bands): from 8 s (84 irreducible k-points) to 20 s (1,454 irreducible k-points) on 4 vCPUs (AMD EPYC), summing to 47 s.", "BoltzTraP2, band interpolation and Boltzmann transport (10 atoms, 8 bands, 4,038 irreducible k-points): 61 s on 32 vCPUs (Intel Xeon).", "Together these used 1.8 vCPU-hours."]}}